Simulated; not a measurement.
{"formula": "Na2WO4", "space_group": "Fd-3m", "property": "the electronic and static permittivities, Born charges and optical vibrations at Γ", "method": {"name": "the dielectric response, starting from the crystal as relaxed in r²SCAN+D4", "program": "our DFT code", "run_in": "r²SCAN+D4", "as_run": ["Our DFT code calculated the response to a field by perturbation theory in r²SCAN, and the vibrations at Γ from displacements in r²SCAN+D4, for the relaxed crystal."], "by_quantity": ["birefringence: r²SCAN, of the electrons alone, at long wavelengths; in size", "electronic permittivity: r²SCAN", "refractive index: r²SCAN, of the electrons alone, at long wavelengths"], "in_general": "Perturbation theory gives the electronic permittivity and, except in most magnets, the Born charges. Where it can't take the ground state's functional, another stands in. Harmonic vibrations give the ions' part. Against measurements, r²SCAN's electronic permittivity was typically 5% off (HSE06's 2%), at worst 31% high or 66% low, and the top frequency 3%. Across 120 crystals, r²SCAN's static permittivity was typically 4% off below 20, and 21% above. Our DFT code gives the electrons' response and force constants. A repeat uses VASP. Our own scripts take slopes where runs give only forces or Berry phases, impose symmetry and sum rules, find the modes, and apply Gonze and Lee's formulas."}, "notes": ["Our DFT code calculated the response to a field by perturbation theory in r²SCAN, and the vibrations at Γ from displacements in r²SCAN+D4, for the relaxed crystal."], "structure": {"origin_choice": 2, "cell": {"a": 9.056}, "sites": [["Na", "16c", 0, 0, 0], ["W", "8b", 0.375, 0.375, 0.375], ["O", "32e", 0.2613, 0.2613, 0.2613]], "relaxed_in": "r²SCAN+D4", "starting_structure": "a measured one from the Crystallography Open Database"}, "values": {"electronic_permittivity": "2.75 (in r²SCAN)", "static_permittivity": 5.5, "refractive_index": "1.657 (in r²SCAN)", "birefringence": "0 (in r²SCAN)", "lowest_optical_vibration_at_Γ_in_cm⁻¹": 97, "highest_vibration_at_Γ_without_the_longitudinal_shift_in_cm⁻¹": 945, "highest_vibration_at_Γ_with_the_longitudinal_shift_in_cm⁻¹": 945}, "notes_on_the_results": {"notes": ["Electronic permittivity ε∞, with the ions held: 2.75. Well below the gap and above the vibrations, the mean gives a refractive index of 1.657.", "Born charges in e, as means over directions: Na +1.22 (principal values +0.78, +1.44 and +1.44), W +3.34, O −1.45 (principal values −2.53, −0.90 and −0.90).", "Static permittivity, with the ions free and the cell held: 5.54. Of the 2.79 that the ions add to the mean, 1.04 comes from the vibration at 235 cm⁻¹ (kinetic energy 95% Na), 0.72 from that at 302 cm⁻¹ (83% O) and 0.57 from that at 173 cm⁻¹ (79% Na and 16% W). The polar vibrations' mean frequency, weighted by what each adds and taken over inverse squares, is 245 cm⁻¹.", "Optical vibrations at Γ, without the longitudinal shift, in cm⁻¹: 97 (×3), 133 (×3), 173* (×3), 178 (×3), 211 (×2), 235* (×3), 250 (×3), 289, 302* (×3), 318 (×2), 383 (×3), 389 (×2), 821 (×3), 836* (×3), 940, 945. Those marked * are infrared-active. The lowest one's kinetic energy is 82% W and 18% O, and the highest one's 100% O. With the field that a long polar wave brings, the polar vibrations reach 908 cm⁻¹ at most, so the highest frequency is still the 945 of one that isn't polar."]}, "run_times": {"this_calculation": ["Our DFT code, r²SCAN+D4 finite-difference Γ-point phonons with their ground state (14 atoms, 4×4×4 k-mesh): 48 s on 16 vCPUs (Intel Xeon).", "Our DFT code, r²SCAN DFPT permittivity and Born charges with their ground state (14 atoms, 4×4×4 k-mesh): 45 s on 4 vCPUs (Intel Xeon).", "Together these used 16 vCPU-minutes."]}}